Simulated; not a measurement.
{"formula": "CdCO3", "space_group": "R-3c", "property": "infrared spectrum", "method": {"name": "r²SCAN, from the harmonic vibrations at Γ and the Born charges", "program": "dft", "known_error": "In our tests of r²SCAN on 200 measured infrared and Raman lines of 41 crystals, half of the frequencies were within 1.6% and nine in ten within 7%, soft ones worst, but no intensity was compared with a measurement."}, "notes": ["By symmetry, the optical modes are A1g + 4Eg, seen in Raman spectra alone; 3A2u + 5Eu, seen in infrared spectra alone; and 2A1u + 3A2g, seen in neither.", "Only a few kinds of bond are examined in naming a mode's motion, so it may also stretch others.", "The lines are at their harmonic, transverse frequencies. Stability away from Γ wasn't calculated. Intensities are areas, averaged over directions and for a mole of the formula as it's written. A relative one has the largest as 100, and is null where symmetry forbids the line. Brackets give the direction of the field that is absorbed. Only the main shares of the kinetic energy are given.", "The remaining notes are on the crystal's structure and ground state.", "The gap in r²SCAN is typically 20 to 30% too narrow, by our tests."], "structure": {"cell": {"a": 4.944, "c": 16.296}, "sites": [["Cd", "6b", 0, 0, 0], ["C", "6a", 0, 0, 0.25], ["O", "18e", 0.2601, 0, 0.25]], "relaxed_in": "r²SCAN", "starting_structure": "a measured one from the Crystallography Open Database"}, "values": {"infrared_active_lines": 8, "strongest_line_cm-1": 1398, "its_intensity_km_per_mol": 3283, "total_intensity_km_per_mol": 3908, "highest_polar_longitudinal_frequency_cm-1": 1546, "lines": [{"frequency_cm-1": 91, "symmetry": "A2u (∥ c)", "relative_intensity": 2, "raman_active": false, "kinetic_energy": "O 71%, Cd 22%"}, {"frequency_cm-1": 108, "symmetry": "Eu (⊥ c)", "relative_intensity": 1, "raman_active": false, "kinetic_energy": "Cd 65%, O 33%"}, {"frequency_cm-1": 153, "symmetry": "Eu (⊥ c)", "relative_intensity": 4, "raman_active": false, "kinetic_energy": "Cd 54%, O 43%"}, {"frequency_cm-1": 163, "symmetry": "Eg", "relative_intensity": null, "raman_active": true, "kinetic_energy": "O 85%, C 15%", "motion": "shifts CO₃ groups"}, {"frequency_cm-1": 169, "symmetry": "A1u", "relative_intensity": null, "raman_active": false, "kinetic_energy": "Cd 100%"}, {"frequency_cm-1": 201, "symmetry": "A2g", "relative_intensity": null, "raman_active": false, "kinetic_energy": "O 91%"}, {"frequency_cm-1": 269, "symmetry": "Eg", "relative_intensity": null, "raman_active": true, "kinetic_energy": "O 97%", "motion": "turns CO₃ groups"}, {"frequency_cm-1": 279, "symmetry": "Eu (⊥ c)", "relative_intensity": 7, "raman_active": false, "kinetic_energy": "O 77%, Cd 16%", "motion": "stretches Cd–O"}, {"frequency_cm-1": 312, "symmetry": "A2u (∥ c)", "relative_intensity": 3, "raman_active": false, "kinetic_energy": "O 79%", "motion": "turns CO₃ groups"}, {"frequency_cm-1": 369, "symmetry": "A2g", "relative_intensity": null, "raman_active": false, "kinetic_energy": "O 85%, C 15%", "motion": "stretches Cd–O"}, {"frequency_cm-1": 710, "symmetry": "Eg", "relative_intensity": null, "raman_active": true, "kinetic_energy": "O 93%", "motion": "bends CO₃ groups"}, {"frequency_cm-1": 718, "symmetry": "Eu (⊥ c)", "relative_intensity": 0, "raman_active": false, "kinetic_energy": "O 92%", "motion": "bends CO₃ groups"}, {"frequency_cm-1": 845, "symmetry": "A2u (∥ c)", "relative_intensity": 2, "raman_active": false, "kinetic_energy": "C 78%, O 22%", "motion": "bends CO₃ groups"}, {"frequency_cm-1": 851, "symmetry": "A2g", "relative_intensity": null, "raman_active": false, "kinetic_energy": "C 76%, O 24%", "motion": "bends CO₃ groups"}, {"frequency_cm-1": 1093, "symmetry": "A1u", "relative_intensity": null, "raman_active": false, "kinetic_energy": "O 100%", "motion": "stretches C–O symmetrically"}, {"frequency_cm-1": 1094, "symmetry": "A1g", "relative_intensity": null, "raman_active": true, "kinetic_energy": "O 100%", "motion": "stretches C–O symmetrically"}, {"frequency_cm-1": 1398, "symmetry": "Eu (⊥ c)", "relative_intensity": 100, "raman_active": false, "kinetic_energy": "C 73%, O 27%", "motion": "stretches C–O antisymmetrically"}, {"frequency_cm-1": 1404, "symmetry": "Eg", "relative_intensity": null, "raman_active": true, "kinetic_energy": "C 75%, O 25%", "motion": "stretches C–O antisymmetrically"}]}, "ground_state": {"method": "r²SCAN", "program": "dft", "energy_above_hull_meV_per_atom": 0, "magnetic_order": "none"}, "notes_on_the_results": {"notes": ["The Born charges, as means over directions and each element's atoms, are 2.53 for Cd, 2.34 for C and −1.62 for O. A line's dipole needn't follow from the mean Born charges, since their principal values run from 0.19 to 3.41 for C and from −2.79 to −0.75 for O."]}, "run_times": {"this_property": ["r²SCAN DFPT Γ-point phonons, permittivity and Born charges with their ground state (10 atoms, 108 k-points, further k-points of its own for the field's response): 13 s on 16 vCPUs (AMD EPYC)."]}}